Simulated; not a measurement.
{"formula": "CoPdP2O7", "space_group": "C2", "property": "effective masses", "method": {"name": "r²SCAN+U without spin–orbit coupling or phonons, as the bare bands' conductivity masses, averaged over each edge's carriers at 300 K", "program": "The DFT code and BoltzTraP2 26.3.1"}, "notes": ["A carrier's mass is the harmonic mean over directions.", "The distance to the next band is the least at one k-point, among the states within 0.1 eV of the edge.", "The moments are held in their order, which a real crystal may have lost at 300 K. Another order, even of nearly the same energy, can halve or double a heavy mass.", "Values are capped at 50 mₑ. A heavier mass is only rough, and the interpolation's noise can make it far too light.", "These masses can depend strongly on the U, and with the same U two codes differed by a quarter in one of our tests. Real carriers in such a crystal may hop as small polarons, which are left out.", "The remaining notes are on the crystal's structure and ground state.", "In our tests on oxides, the gap in r²SCAN with a U missed measured ones by 0.5 eV on average, and was about as often too wide as too narrow.", "r²SCAN+U can choose the wrong magnetic order, or give one to a crystal that really has none."], "caution": "Some of these results are doubtful; see the notes after them.", "values": {"electron_mass_mₑ": 2.5, "electron_masses_by_direction_mₑ": {"at 26° from the normal to the ab plane": 1.3, "along b": 2.2, "at 2° from [10−1]": "over 50"}, "electron_density_of_states_mass_mₑ": 7.5, "effective_density_of_conduction_states_at_300_K_per_cm3": 5.1e+20, "distance_to_the_next_conduction_band_of_its_spin_eV": 0.36, "hole_mass_mₑ": 10, "hole_masses_by_direction_mₑ": {"at 13° from [10−1]": 5.6, "along b": 12, "at 12° from [101]": 26}, "hole_density_of_states_mass_mₑ": 11, "effective_density_of_valence_states_at_300_K_per_cm3": 8.7e+20, "distance_to_the_next_valence_band_of_its_spin_eV": 0.0}, "structure": {"cell": {"a": 6.957, "b": 8.409, "c": 4.569, "beta": 107.74}, "sites": [["Co", "2a", 0, 0, 0], ["Pd", "2a", 0, 0.6241, 0], ["P", "4c", 0.1935, 0.3226, 0.414], ["O", "2b", 0, 0.3786, 0.5], ["O", "4c", 0.1352, 0.8154, 0.2771], ["O", "4c", 0.1673, 0.1636, 0.2647], ["O", "4c", 0.223, 0.4608, 0.2116]], "relaxed_in": "r²SCAN+U (U = 2.3 eV on Co)", "starting_structure": "a calculated one from the Open Quantum Materials Database"}, "ground_state": {"method": "r²SCAN+U", "program": "dft", "energy_above_hull_meV_per_atom": 60, "magnetic_order": "antiferromagnetic"}, "notes_on_the_results": {"notes": ["Electrons: 1.31 mₑ at 26° from the normal to the ab plane, 2.18 along b and 430 at 2° from [10−1], with a harmonic mean of 2.45. Their density-of-states mass, with all bands and valleys, is 7.46 mₑ. At the edge's own wavevector, the next band of its spin lies 0.64 eV higher. Among the states within 0.1 eV of the edge, that vertical distance falls to about 0.36 eV.", "The gap of these bands, 0.99 eV, is well under HSE06's, 2.67, but HSE06 can overstate the gaps of such compounds, so either may be the nearer.", "The magnetic cell is twice as large as the crystal's primitive cell. That folds the bands, so the next band can be the same one, brought from another wavevector."], "on_the_method": {"known_error": "We have no test on magnets or on bands as narrow as its holes', whose masses depend strongly on the functional and the U, and whose real carriers often hop as small polarons."}}, "run_times": {"this_property": ["r²SCAN+U single point with band energies, 5 runs (22 atoms, 144 k-points, spin-polarised): from 51 s (bands at 74 k-points) to 2.0 min (bands at 320 k-points) on 16 vCPUs (AMD EPYC), summing to 7.9 min.", "BoltzTraP2, band interpolation and Boltzmann transport (22 atoms, 12 bands, 601 irreducible k-points): 10 s on 4 vCPUs (AMD EPYC).", "Together these used 2.1 vCPU-hours."]}}